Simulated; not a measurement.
{"formula": "Sc2GaTe", "space_group": "Cmcm", "property": "relaxed structure and formation energy", "method": {"name": "r²SCAN", "program": "dft", "known_error": "On compounds other than oxides and halides in our tests, it missed measured formation enthalpies by 0.06 eV per atom and volumes by 1.6% on average. Its competing phases and elements may have used any of our builds. Put on one zero, their energies agreed within 0.13 meV per atom in nine of ten, but about one magnetic run in fifty ended in another state."}, "notes": ["A learned potential took the relaxation's first steps, and DFT finished it. No distortion of lower symmetry was looked for, except any that an order of spins or orbitals brings, so the crystal may be unstable against one.", "The values with spin–orbit coupling rest on a further run, with no atom moved. All the others leave it out.", "The hull is built from a list of measured and predicted phases of these elements, in the same method. Most of those were relaxed by a learned potential and then loosely by DFT, which in a few left the potential's cell as it was.", "In our tests the cohesive energies of 22 transition metals missed by 0.4 eV per atom on average, and a compound carries its elements' errors in proportion.", "The states at the Fermi level are averaged over about 0.1 eV.", "A label such as Sc1 counts that element's sites, in the structure's order.", "The formation energy is relative to hcp Sc (ferromagnetic in r²SCAN, unlike the real metal; the moments lower that metal by about 40 meV per Sc atom), α-Ga and trigonal Te.", "Our list of phases has no other structure of this formula, so none was compared."], "structure": {"cell": {"a": 4.094, "b": 22.299, "c": 3.96}, "sites": [["Sc", "4c", 0, 0.0596, 0.25], ["Sc", "4c", 0, 0.338, 0.25], ["Ga", "4c", 0, 0.4616, 0.25], ["Te", "4c", 0, 0.1918, 0.25]], "relaxed_in": "r²SCAN", "before_relaxation": {"source": "a calculated one from the Alexandria database", "space_group": "Cmcm", "cell": {"a": 4.112, "b": 22.314, "c": 3.954}, "sites": [["Sc", "4c", 0, 0.0606, 0.25], ["Sc", "4c", 0, 0.337, 0.25], ["Ga", "4c", 0, 0.4611, 0.25], ["Te", "4c", 0, 0.1931, 0.25]]}}, "values": {"formation_energy_eV_per_atom": -1.024, "energy_above_hull_meV_per_atom": 3, "cohesive_energy_eV_per_atom": 4.31, "band_gap_eV": 0.0, "states_at_fermi_level_per_eV_per_atom": 0.69, "unenhanced_sommerfeld_coefficient_mJ_per_K2_per_mol_of_atoms": 1.62, "density_g_per_cm3": 5.28, "volume_Å3_per_atom": 22.6, "magnetic_order": "none", "formation_energy_with_spin_orbit_eV_per_atom": -1.019, "band_gap_with_spin_orbit_eV": 0.0, "states_at_fermi_level_with_spin_orbit_per_eV_per_atom": 0.69, "dimensions_of_bonding": 3, "is_polar": false, "nearest_neighbours_Å": {"Ga–Ga": 2.62, "Sc–Ga": 2.76, "Sc–Te": 2.92}, "neighbours": {"Sc1": "6 Ga (4 at 2.89 and 2 at 2.99 Å), 1 Te at 2.95 Å and 6 Sc (2 at 3.31 and 4 at 3.65 Å)", "Sc2": "1 Ga at 2.76 Å, 5 Te (4 at 2.92 and 1 at 3.26 Å) and 4 Sc at 3.65 Å", "Ga": "2 Ga at 2.62 Å and 7 Sc (1 at 2.76, 4 at 2.89 and 2 at 2.99 Å)", "Te": "6 Sc (4 at 2.92, 1 at 2.95 and 1 at 3.26 Å)"}, "lowest_mixture_of_other_formulas": [{"formula": "ScGa", "space_group": "Cmcm", "share_of_atoms": 0.375, "formation_energy_eV_per_atom": -0.683, "structure_is_from": "the Materials Project"}, {"formula": "Sc5Te6", "space_group": "P-3m1", "share_of_atoms": 0.344, "formation_energy_eV_per_atom": -1.433, "structure_is_by_analogy": true}, {"formula": "Sc5Ga2Te2", "space_group": "Cmce", "share_of_atoms": 0.281, "formation_energy_eV_per_atom": -0.989, "structure_is_from": "Alexandria"}], "energy_above_that_mixture_meV_per_atom": 3}, "notes_on_the_results": {"notes": ["Through its 1 Te, Sc1 shares corners with 5 Sc (Sc–Te–Sc 77 to 180°). Through its 5 Te, Sc2 shares edges with 8 Sc, and corners with 9 Sc (Sc–Te–Sc 77 to 180°). That count leaves out Ga.", "The relaxed crystal is itself among the listed phases, one from Alexandria.", "No lower state came from starting with parallel or opposed spins."]}, "run_times": {"relaxation_and_ground_state": ["The learned potential PET-MAD, first guess at the structure, which DFT may not use (8 atoms): 14 s on 4 vCPUs (AMD EPYC).", "r²SCAN single point, 14 runs: from 7 s (8 atoms, 243 k-points, light settings) to 50 s (16 atoms, 135 k-points, spin-polarised, light settings) on 4 vCPUs, summing to 5.2 min.", "r²SCAN relaxation (8 atoms, 200 k-points, 5 steps): 24 s on 4 vCPUs (Intel Xeon 6975P-C).", "r²SCAN single point with band energies (8 atoms, 240 k-points, bands at 212 k-points): 39 s on 4 vCPUs (Intel Xeon Platinum 8488C).", "r²SCAN single point with density of states (8 atoms, 100 k-points, 800-point k-mesh for the density of states): 10 s on 4 vCPUs (AMD EPYC 9R45).", "r²SCAN+SOC single point with density of states (8 atoms, 100 k-points, 800-point k-mesh for the density of states): 18 s on 16 vCPUs (AMD EPYC).", "Together these used 31 vCPU-minutes."]}}